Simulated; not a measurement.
{"formula": "Sc2ZrN3", "space_group": "P-3m1", "property": "relaxed structure and formation energy", "method": {"name": "r²SCAN", "program": "dft", "known_error": "On compounds other than oxides and halides in our tests, it missed measured formation enthalpies by 0.06 eV per atom and volumes by 1.6% on average. Its competing phases and elements may have used any of our builds. Put on one zero, their energies agreed within 0.13 meV per atom in nine of ten, but about one magnetic run in fifty ended in another state."}, "notes": ["A learned potential took the relaxation's first steps, and DFT finished it. No distortion of lower symmetry was looked for, except any that an order of spins or orbitals brings, so the crystal may be unstable against one.", "The hull is built from a list of measured and predicted phases of these elements, in the same method. Most of those were relaxed by a learned potential and then loosely by DFT, which in a few left the potential's cell as it was.", "In our tests the cohesive energies of 22 transition metals missed by 0.4 eV per atom on average, and a compound carries its elements' errors in proportion.", "The states at the Fermi level are averaged over about 0.1 eV.", "A label such as N1 counts that element's sites, in the structure's order.", "The formation energy is relative to hcp Sc (ferromagnetic in r²SCAN, unlike the real metal; the moments lower that metal by about 40 meV per Sc atom), ω-Zr (lower in r²SCAN than its usual form) and N₂ molecules."], "structure": {"cell": {"a": 3.2, "c": 7.842}, "sites": [["Sc", "2d", "1/3", "2/3", 0.3373], ["Zr", "1a", 0, 0, 0], ["N", "1b", 0, 0, 0.5], ["N", "2d", "1/3", "2/3", 0.8327]], "relaxed_in": "r²SCAN", "before_relaxation": {"source": "a calculated one from the Open Quantum Materials Database", "space_group": "P-3m1", "cell": {"a": 3.203, "c": 7.852}, "sites": [["Sc", "2d", "1/3", "2/3", 0.3373], ["Zr", "1a", 0, 0, 0], ["N", "1b", 0, 0, 0.5], ["N", "2d", "1/3", "2/3", 0.8315]]}}, "values": {"formation_energy_eV_per_atom": -2.134, "energy_above_hull_meV_per_atom": 11, "cohesive_energy_eV_per_atom": 6.82, "band_gap_eV": 0.0, "states_at_fermi_level_per_eV_per_atom": 0.16, "unenhanced_sommerfeld_coefficient_mJ_per_K2_per_mol_of_atoms": 0.39, "density_g_per_cm3": 5.33, "volume_Å3_per_atom": 11.59, "magnetic_order": "none", "dimensions_of_bonding": 3, "is_polar": false, "nearest_neighbours_Å": {"Sc–N": 2.25, "Zr–N": 2.27}, "neighbours": {"Sc": "6 N (3 at 2.25 and 3 at 2.28 Å), 9 Sc (3 at 3.15 and 6 at 3.20 Å) and 3 Zr at 3.23 Å [ScN₆ octahedron]", "Zr": "6 N at 2.27 Å, 6 Zr at 3.20 Å and 6 Sc at 3.23 Å [ZrN₆ octahedron]", "N1": "6 Sc at 2.25 Å", "N2": "3 Zr at 2.27 Å and 3 Sc at 2.28 Å"}, "lowest_mixture_of_other_formulas": [{"formula": "Sc3ZrN4", "space_group": "Cmmm", "share_of_atoms": 0.667, "formation_energy_eV_per_atom": -2.163, "structure_is_from": "Alexandria"}, {"formula": "ScZrN2", "space_group": "P4/mmm", "share_of_atoms": 0.333, "formation_energy_eV_per_atom": -2.106, "structure_is_from": "OQMD"}], "energy_above_that_mixture_meV_per_atom": 10}, "notes_on_the_results": {"notes": ["Through its 6 N, Sc shares edges with 9 Sc and 3 Zr, and corners with 3 Sc (Sc–N–Sc 180°) and 3 Zr. Through its 6 N, Zr shares edges with 6 Sc and 6 Zr, and corners with 6 Sc.", "The crystal lies 11 meV per atom above another structure of this formula, one from Alexandria in space group Immm. That structure has a formation energy of −2.145 eV per atom and 11.6 Å³ per atom, and is listed with 6 atoms in its primitive cell. On its own mesh of k-points, that structure's gap is zero in r²SCAN.", "No lower state came from starting with parallel spins."]}, "run_times": {"relaxation_and_ground_state": ["The learned potential PET-MAD, first guess at the structure, which DFT may not use (6 atoms): 12 s on 4 vCPUs (Intel Xeon).", "r²SCAN single point, 5 runs (6 atoms): from 6 s (144 k-points, spin-polarised) to 9 s (605 k-points, spin-polarised, light settings) on 4 vCPUs (AMD EPYC), summing to 37 s.", "r²SCAN relaxation (6 atoms, 576 k-points, 5 steps): 9 s on 4 vCPUs (AMD EPYC).", "r²SCAN single point with band energies (6 atoms, 576 k-points, bands at 323 k-points): 13 s on 4 vCPUs (AMD EPYC).", "Together these used 4.7 vCPU-minutes."]}}